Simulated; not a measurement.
{"material": "amorphous SiO₂/largely crystalline HfO₂ with an oxide layer of 50% B and 50% V", "family": "dipole layers between amorphous silica and largely crystalline hafnia", "design": {"dopant": "B", "codopant": "V", "share": 50}, "added_cations_1e14_per_cm2": {"B": 3.63, "V": 3.63}, "method": "Learned potentials made this structure. NEP89 quenched the two films, and PET-MAD relaxed them, and then, with every mass set to 25 u, melted the middle of the stack at 5000 K, held it at 3200 K for 4.5 ps, cooled it to 1400 K in 9 ps and then to 100 K, and relaxed it. r²SCAN at 500 eV (PAW, Γ point, dipole correction) then relaxed it for up to 12 steps, towards 0.12 eV/Å. Atoms tagged 0 stayed where the potentials put them, and those tagged 2 moved as one body. The undoped stacks' and crystalline oxides' values were calculated beforehand in the DFT code, with the same PAW files. A threshold shift is the vacuum step of a blank, which is the same stack with a layer of HfO₂, less this stack's.", "check_against_measurements": "This method missed its check: for six elements, differences between mean shifts were 0.32 V off, where 0.25 was allowed and predicting no change gives 0.44. That supports a large change's direction, and not its size. The other quantities are unchecked. No measured shift was compared for B. No measured shift was compared for V.", "limits": "There is no silicon channel, gate metal or fixed charge, and the layer was put at the interface by hand. The potentials have no explicit long-range electrostatics. PET-MAD's energies favour large dipoles more than r²SCAN's do, so it probably exaggerates differences between layers. The slab's free faces can set its gap. The melt's height is fixed by an assumed volume for each oxide, which the added thickness mostly repeats.", "note": "This is one small glass. Its step scatters from glass to glass by 0.6 to 1.2 V, depending on the layer, so only the mean of many is a prediction. A state's shares are as the DFT code divides it among the atoms, and another division would give other shares.", "zero_of_the_shifts": "The blank only adds HfO₂ to HfO₂, which should shift nothing, yet its vacuum step lies 0.26 ± 0.05 V from that of the stack with no layer, for an unknown cause. So the zero of these shifts is unsure by about that much, and those from the blank were mostly more negative than the measured ones. This layer's mean shift is negative from the blank and positive from the stack with no layer, so the calculation doesn't show which way it moves a threshold.", "threshold_shift_of_all_cells_V": {"mean": -0.164, "standard_error": 0.074, "cells": 119, "mean_from_the_stack_with_no_layer": 0.111}, "r2SCAN": {"vacuum_step_hafnia_less_silica_eV": 1.117, "slab_gap_eV": 2.14, "highest_filled_state_shares": {"O": 0.95, "Si": 0.0, "Hf": 0.04, "B": 0.0, "V": 0.0}, "lowest_empty_state_shares": {"O": 0.23, "Si": 0.0, "Hf": 0.01, "B": 0.01, "V": 0.75}, "threshold_shift_V": -1.865, "largest_force_left_eV_per_angstrom": 0.071, "dopants": {"B": {"effective_coordination_number": 2.96, "oxygen_bond_angstrom": 1.368, "share_of_its_oxygens_on_Si": 0.27, "share_of_its_oxygens_on_Hf": 0.36}, "V": {"effective_coordination_number": 3.92, "oxygen_bond_angstrom": 1.718, "share_of_its_oxygens_on_Si": 0.07, "share_of_its_oxygens_on_Hf": 0.53}}, "Si_O_Si_bridges": 45, "oxygens_on_one_Si": 5, "O_O_bonds": 0}, "structure_from_the_learned_potentials": {"cell_angstrom": [10.5, 10.5, 29.0], "elements": "O Si Si O Si Si O O O O O O O O Si Si O Si O O Si O Si O O O O O O O O O Si Si Si Si O Si O O O O O O O O O Si Si Si O O Si O Si Si Si O O Si O Si O O O O O O O O Si O O O O Hf O Hf Hf O O Hf O O Hf O O O O O O O O O Hf O O O O Hf Hf O Hf Hf Hf O O Hf O Hf O O Hf Hf Hf O Hf O Hf Hf O Hf O O O O O O O O O O O O Hf O O Hf O O Hf Hf O O B O O B O O O O O O V O O O O O V V B O B V O O", "tags": "001111010100100111101010100001111000001110011111100001000101111000001001212112212111211222221112121212211222212222211212111111122121111222211212111111111111111111111111", "positions_angstrom": [[3.792, 8.636, 7.519], [7.759, 6.128, 5.786], [8.765, 0.914, 8.535], [5.659, 9.098, 12.057], [10.361, 8.776, 8.668], [1.957, 9.583, 10.927], [2.529, 9.743, 5.59], [4.096, 5.226, 9.706], [0.84, 8.974, 7.394], [9.673, 7.335, 8.867], [9.82, 1.981, 7.922], [0.315, 0.647, 5.902], [0.725, 9.104, 9.968], [5.934, 2.507, 5.496], [5.158, 8.145, 8.261], [5.905, 0.199, 11.944], [8.09, 3.206, 11.567], [3.097, 1.279, 8.981], [0.862, 9.537, 15.833], [5.305, 6.587, 7.878], [0.222, 0.409, 13.157], [7.894, 6.068, 7.397], [4.864, 5.226, 11.145], [7.062, 10.428, 5.45], [6.551, 3.096, 9.437], [6.581, 5.103, 5.338], [7.075, 1.338, 7.648], [5.059, 8.904, 5.213], [7.426, 7.683, 5.377], [5.112, 8.283, 9.816], [3.016, 8.458, 11.37], [4.793, 0.799, 12.922], [7.489, 4.093, 10.367], [0.003, 4.905, 5.925], [1.467, 10.311, 6.675], [2.9, 5.617, 5.719], [6.392, 8.9, 7.518], [5.436, 4.038, 5.804], [4.225, 3.895, 11.799], [4.653, 6.62, 11.908], [5.804, 0.699, 10.348], [0.161, 3.307, 5.772], [8.515, 2.015, 5.599], [6.466, 5.169, 10.958], [1.22, 10.012, 12.264], [8.403, 1.218, 10.018], [2.833, 2.687, 9.789], [8.475, 1.64, 11.623], [5.964, 1.654, 9.064], [7.073, 1.446, 6.03], [10.377, 5.223, 7.524], [4.625, 1.343, 8.228], [3.629, 8.592, 5.883], [8.66, 4.866, 9.55], [6.535, 8.962, 5.879], [9.963, 1.967, 6.302], [4.356, 5.309, 8.143], [1.625, 4.397, 11.697], [9.2, 5.596, 5.204], [2.759, 3.285, 11.348], [2.88, 0.138, 10.098], [4.59, 8.126, 11.343], [9.15, 9.883, 8.344], [1.372, 5.433, 5.251], [4.016, 4.548, 5.132], [2.956, 5.472, 7.345], [5.168, 4.098, 7.419], [2.117, 0.875, 7.749], [9.96, 1.425, 12.123], [3.246, 7.139, 5.312], [9.157, 5.873, 8.377], [7.404, 0.686, 12.338], [4.333, 7.471, 23.868], [8.53, 3.316, 15.528], [0.835, 10.285, 23.823], [6.134, 8.014, 19.612], [5.506, 2.436, 14.773], [0.835, 3.666, 22.333], [4.335, 8.917, 22.346], [2.304, 4.27, 17.879], [6.087, 5.08, 21.851], [9.503, 10.189, 19.623], [7.54, 6.287, 19.79], [6.05, 9.268, 18.098], [4.334, 3.665, 22.335], [5.128, 1.007, 16.744], [3.822, 6.565, 16.284], [6.087, 10.33, 21.861], [0.834, 5.031, 23.808], [7.832, 10.285, 23.822], [7.837, 5.032, 23.808], [2.585, 5.079, 21.852], [9.227, 5.935, 15.192], [9.839, 9.247, 17.907], [2.728, 10.358, 19.777], [7.832, 2.227, 23.864], [5.352, 6.325, 18.607], [7.832, 7.472, 23.866], [1.728, 1.505, 19.518], [6.084, 6.327, 23.438], [5.437, 5.562, 16.674], [4.332, 2.225, 23.866], [0.835, 8.919, 22.348], [2.599, 5.094, 19.694], [9.249, 9.743, 15.92], [2.585, 2.551, 22.051], [9.585, 7.804, 22.056], [7.834, 8.918, 22.347], [9.583, 10.331, 21.866], [6.205, 4.704, 19.651], [6.084, 7.804, 22.055], [2.584, 10.332, 21.864], [9.584, 6.326, 23.438], [9.583, 1.084, 23.447], [2.584, 6.327, 23.438], [0.819, 9.323, 20.134], [9.338, 5.188, 19.744], [0.834, 2.227, 23.863], [0.841, 2.778, 18.274], [6.084, 1.08, 23.445], [1.934, 5.267, 13.948], [2.278, 5.377, 15.962], [2.475, 9.53, 17.891], [7.866, 9.078, 20.192], [0.813, 4.079, 20.105], [8.345, 0.865, 16.467], [9.531, 3.945, 18.126], [9.583, 2.552, 22.052], [4.338, 10.283, 23.82], [1.688, 1.435, 16.866], [4.335, 5.031, 23.808], [4.384, 8.812, 20.273], [6.996, 1.347, 18.805], [9.653, 1.503, 18.729], [1.003, 7.86, 18.177], [9.585, 5.079, 21.85], [6.082, 2.552, 22.052], [7.833, 3.666, 22.333], [2.585, 7.805, 22.056], [4.323, 4.108, 20.176], [8.124, 2.51, 17.565], [2.584, 1.082, 23.446], [7.849, 3.717, 20.241], [0.834, 7.471, 23.867], [2.294, 1.943, 13.655], [0.596, 3.893, 16.016], [6.51, 3.996, 17.759], [1.173, 4.654, 13.023], [6.901, 6.181, 15.589], [1.078, 6.78, 16.585], [4.22, 4.198, 15.709], [10.408, 4.156, 13.351], [9.639, 10.123, 13.987], [1.21, 1.271, 14.141], [9.775, 4.287, 15.033], [4.408, 0.842, 19.312], [10.252, 6.762, 19.194], [3.131, 2.528, 14.539], [2.424, 2.029, 12.296], [2.46, 6.924, 19.207], [5.057, 0.654, 14.762], [2.175, 10.414, 16.358], [4.329, 3.08, 14.967], [8.317, 8.05, 15.722], [8.132, 6.744, 15.507], [5.654, 0.469, 18.224], [3.504, 10.274, 15.216], [6.301, 10.193, 14.779]]}, "structure_after_r2SCAN": {"cell_angstrom": [10.5, 10.5, 29.0], "elements": "O Si Si O Si Si O O O O O O O O Si Si O Si O O Si O Si O O O O O O O O O Si Si Si Si O Si O O O O O O O O O Si Si Si O O Si O Si Si Si O O Si O Si O O O O O O O O Si O O O O Hf O Hf Hf O O Hf O O Hf O O O O O O O O O Hf O O O O Hf Hf O Hf Hf Hf O O Hf O Hf O O Hf Hf Hf O Hf O Hf Hf O Hf O O O O O O O O O O O O Hf O O Hf O O Hf Hf O O B O O B O O O O O O V O O O O O V V B O B V O O", "tags": "001111010100100111101010100001111000001110011111100001000101111000001001212112212111211222221112121212211222212222211212111111122121111222211212111111111111111111111111", "positions_angstrom": [[3.792, 8.636, 7.519], [7.759, 6.128, 5.786], [8.776, 0.917, 8.553], [5.682, 9.13, 12.052], [10.369, 8.784, 8.683], [1.974, 9.608, 10.938], [2.529, 9.743, 5.59], [4.098, 5.273, 9.704], [0.84, 8.974, 7.394], [9.672, 7.343, 8.85], [9.82, 1.981, 7.922], [0.315, 0.647, 5.902], [0.735, 9.12, 9.979], [5.934, 2.507, 5.496], [5.158, 8.145, 8.261], [5.949, 0.234, 11.965], [8.085, 3.223, 11.567], [3.105, 1.287, 8.977], [1.034, 9.693, 15.762], [5.305, 6.587, 7.878], [0.315, 0.532, 13.173], [7.894, 6.068, 7.397], [4.902, 5.269, 11.132], [7.062, 10.428, 5.45], [6.566, 3.107, 9.419], [6.581, 5.103, 5.338], [7.075, 1.338, 7.648], [5.059, 8.904, 5.213], [7.426, 7.683, 5.377], [5.122, 8.293, 9.813], [3.029, 8.47, 11.355], [4.865, 0.886, 12.906], [7.5, 4.102, 10.361], [0.003, 4.905, 5.925], [1.467, 10.311, 6.675], [2.9, 5.617, 5.719], [6.392, 8.9, 7.518], [5.436, 4.038, 5.804], [4.323, 3.9, 11.744], [4.69, 6.65, 11.909], [5.837, 0.704, 10.341], [0.161, 3.307, 5.772], [8.515, 2.015, 5.599], [6.498, 5.223, 10.89], [1.275, 10.098, 12.265], [8.457, 1.253, 10.026], [2.871, 2.711, 9.749], [8.53, 1.67, 11.637], [5.962, 1.663, 9.073], [7.073, 1.446, 6.03], [10.377, 5.223, 7.524], [4.625, 1.343, 8.228], [3.629, 8.592, 5.883], [8.684, 4.851, 9.535], [6.535, 8.962, 5.879], [9.963, 1.967, 6.302], [4.356, 5.309, 8.143], [1.744, 4.48, 11.624], [9.2, 5.596, 5.204], [2.836, 3.331, 11.308], [2.893, 0.144, 10.08], [4.61, 8.16, 11.352], [9.153, 9.886, 8.353], [1.372, 5.433, 5.251], [4.016, 4.548, 5.132], [2.956, 5.472, 7.345], [5.168, 4.098, 7.419], [2.117, 0.875, 7.749], [10.031, 1.512, 12.107], [3.246, 7.139, 5.312], [9.157, 5.873, 8.377], [7.475, 0.677, 12.305], [4.614, 7.637, 23.809], [8.692, 3.506, 15.489], [1.116, 10.451, 23.764], [6.42, 8.21, 19.554], [5.666, 2.561, 14.622], [1.116, 3.832, 22.274], [4.616, 9.083, 22.287], [2.514, 4.403, 17.812], [6.368, 5.246, 21.793], [9.802, 10.353, 19.608], [7.817, 6.472, 19.76], [6.314, 9.498, 18.054], [4.615, 3.831, 22.276], [5.304, 1.215, 16.662], [4.015, 6.696, 16.223], [6.368, 10.496, 21.803], [1.115, 5.197, 23.749], [8.113, 10.451, 23.764], [8.118, 5.198, 23.749], [2.866, 5.245, 21.793], [9.398, 6.145, 15.113], [10.113, 9.426, 17.877], [2.977, 10.461, 19.737], [8.113, 2.393, 23.805], [5.646, 6.527, 18.522], [8.113, 7.638, 23.808], [1.924, 1.59, 19.504], [6.364, 6.493, 23.379], [5.641, 5.718, 16.607], [4.613, 2.391, 23.807], [1.116, 9.085, 22.29], [2.858, 5.248, 19.633], [9.417, 9.894, 15.96], [2.866, 2.716, 21.992], [9.866, 7.97, 21.998], [8.115, 9.084, 22.288], [9.864, 10.497, 21.808], [6.469, 4.905, 19.596], [6.364, 7.97, 21.996], [2.865, 10.498, 21.805], [9.865, 6.492, 23.379], [9.864, 1.25, 23.388], [2.865, 6.493, 23.379], [1.102, 9.429, 20.085], [9.601, 5.354, 19.702], [1.115, 2.393, 23.804], [1.069, 2.902, 18.298], [6.365, 1.246, 23.386], [2.094, 5.363, 13.862], [2.476, 5.496, 15.908], [2.683, 9.691, 17.814], [8.149, 9.268, 20.121], [1.079, 4.225, 20.056], [8.541, 1.042, 16.475], [9.796, 4.112, 18.073], [9.864, 2.718, 21.994], [4.619, 10.449, 23.761], [1.862, 1.59, 16.826], [4.616, 5.197, 23.75], [4.661, 8.983, 20.203], [7.15, 1.595, 18.761], [9.859, 1.672, 18.717], [1.253, 7.987, 18.111], [9.866, 5.245, 21.792], [6.363, 2.718, 21.993], [8.114, 3.832, 22.275], [2.866, 7.971, 21.997], [4.591, 4.298, 20.1], [8.35, 2.714, 17.548], [2.865, 1.248, 23.387], [8.107, 3.891, 20.158], [1.115, 7.637, 23.808], [2.421, 2.056, 13.632], [0.754, 4.088, 15.902], [6.741, 4.182, 17.692], [1.301, 4.766, 12.962], [7.058, 6.343, 15.466], [1.286, 6.902, 16.512], [4.433, 4.333, 15.604], [10.522, 4.31, 13.267], [9.727, 10.263, 14.004], [1.322, 1.409, 14.122], [9.92, 4.483, 14.966], [4.608, 1.016, 19.24], [10.495, 6.925, 19.122], [3.28, 2.664, 14.473], [2.52, 2.09, 12.262], [2.72, 7.073, 19.133], [5.234, 0.782, 14.787], [2.341, 10.566, 16.307], [4.501, 3.212, 14.866], [8.456, 8.21, 15.787], [8.289, 6.921, 15.458], [5.863, 0.679, 18.162], [3.672, 10.407, 15.176], [6.469, 10.305, 14.74]]}, "run_times": ["melt and quench of 2 cells with the learned potential PET-MAD, 64 runs (168 atoms): 3,073 to 8,856 s each on 4 vCPUs (AMD EPYC, Intel Xeon).", "r²SCAN relaxation, 128 runs (168 atoms): 133 to 904 s each on 16 vCPUs (AMD EPYC, Intel Xeon).", "HSE06 single point, 4 runs (168 atoms): 426 to 1,150 s each on 16 vCPUs (AMD EPYC, Intel Xeon)."]}